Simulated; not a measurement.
{"formula": "K6Ge2O7", "space_group": "P2_1/c", "property": "electric field gradients and quadrupole couplings", "method": {"name": "r²SCAN", "program": "dft", "known_error": "In our tests on 74 crystals, 83 quadrupole couplings of various elements lay typically 10% from the measured ones, and within 25% four times in five, though small ones can be far off."}, "notes": ["The gradients are for atoms at rest. Vzz is the tensor's principal value of largest size. A coupling is the size of eQVzz/h, for the isotope's tabulated quadrupole moment Q (Stone, IAEA, INDC(NDS)-0833, 2021). A site's number counts its element's sites in the structure's order.", "The remaining notes are on the crystal's structure and ground state.", "The gap in r²SCAN is typically 20 to 30% too narrow, by our tests."], "caution": "Some of these results are doubtful; see the notes after them.", "values": {"sites": {"K1": {"Vzz_1e21_V_per_m2": 1.41, "asymmetry": 0.86, "Vzz_axis": "at 23° to its shortest bond (to O)", "isotope": "39K", "quadrupole_coupling_size_MHz": 2.05, "highest_NQR_line_MHz": 1.15}, "K2": {"Vzz_1e21_V_per_m2": 1.51, "asymmetry": 0.9, "Vzz_axis": "towards a neighbouring O", "isotope": "39K", "quadrupole_coupling_size_MHz": 2.2, "highest_NQR_line_MHz": 1.24}, "K3": {"Vzz_1e21_V_per_m2": -1.78, "asymmetry": 0.94, "Vzz_axis": "at 58° to its shortest bond (to O)", "isotope": "39K", "quadrupole_coupling_size_MHz": 2.6, "highest_NQR_line_MHz": 1.48}, "Ge": {"Vzz_1e21_V_per_m2": 11.4, "asymmetry": 0.01, "isotope": "73Ge", "quadrupole_coupling_size_MHz": 54.0, "highest_NQR_line_MHz": 9.0}, "O1": {"Vzz_1e21_V_per_m2": 12.3, "asymmetry": 0.01, "isotope": "17O", "quadrupole_coupling_size_MHz": 7.61, "highest_NQR_line_MHz": 2.28}, "O2": {"Vzz_1e21_V_per_m2": 8.51, "asymmetry": 0.17, "isotope": "17O", "quadrupole_coupling_size_MHz": 5.27, "highest_NQR_line_MHz": 1.57}, "O3": {"Vzz_1e21_V_per_m2": 8.72, "asymmetry": 0.18, "isotope": "17O", "quadrupole_coupling_size_MHz": 5.4, "highest_NQR_line_MHz": 1.61}, "O4": {"Vzz_1e21_V_per_m2": 8.48, "asymmetry": 0.09, "isotope": "17O", "quadrupole_coupling_size_MHz": 5.25, "highest_NQR_line_MHz": 1.57}}}, "structure": {"cell": {"a": 6.528, "b": 9.082, "c": 11.119, "beta": 124.14}, "sites": [["K", "4e", 0.0964, 0.2107, 0.2201], ["K", "4e", 0.2932, 0.5266, 0.0442], ["K", "4e", 0.4539, 0.1494, 0.0761], ["Ge", "4e", 0.1852, 0.6426, 0.6315], ["O", "2a", 0, 0, 0], ["O", "4e", 0.0098, 0.2037, 0.4353], ["O", "4e", 0.2511, 0.5872, 0.8], ["O", "4e", 0.4508, 0.6632, 0.6301]], "relaxed_in": "r²SCAN", "starting_structure": "a calculated one from the Materials Project"}, "ground_state": {"method": "r²SCAN", "program": "dft", "energy_above_hull_meV_per_atom": 0, "magnetic_order": "none"}, "notes_on_the_results": {"notes": ["Where the asymmetry is near 1, Vzz's sign and axis say little.", "The remaining notes are on the crystal's structure and ground state.", "The crystal's relaxation began in space group Pc with 30 atoms in the primitive cell, and ended within 0.03 Å of the higher symmetry of space group P2_1/c."]}, "run_times": {"this_property": ["r²SCAN single point with electric field gradients (30 atoms, 72 k-points): 22 s on 16 vCPUs (AMD EPYC)."]}}